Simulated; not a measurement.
{"formula": "Zr6Zn5In", "space_group": "Immm", "property": "optical response and colour of a metal", "method": {"name": "r²SCAN", "program": "dft", "known_error": "In our tests on 21 metals, its reflectance near 633 nm missed the measured one by 4 percentage points in the median, but by 19 to 28 in copper, TiN and AuAl₂, and in an earlier test by 38 in VN."}, "notes": ["The spectrum is that of independent particles, without local fields or spin–orbit coupling. The free electrons' damping isn't calculated, but taken as 0.1 eV. The transitions between bands are smeared by 0.1 eV, and their lifetimes, which would smooth peaks and dips, are left out.", "A reflectance is a flat surface's at normal incidence, and the colour is that of its mirror reflection in daylight. They and ε are means over polarisations. The film is free-standing and has that mean ε, and the sunlight is AM1.5G. The sphere is far smaller than the wavelength, and a value for a range is a mean over photon energy.", "The lowest plasmon is taken as the first energy at which ε₁ rises through zero with an ε₂ under 2, or under 5 if that zero is sharp. The strongest peak of energy loss can lie far higher. Over 8 eV ε₁ often grazes zero, so the plasmon can be many eV wide, and another zero could have counted. Its energy hasn't been tested against measurement."], "values": {"unscreened_plasma_energy_of_free_electrons_eV": 2.5, "least_unscreened_plasma_energy_over_polarisations_eV": 2.09, "polarisation_of_plasmon_and_onset": "along a", "lowest_plasmon_eV": 14.86, "interband_onset_eV": null, "reflectance_percent": {"450 nm": 54, "550 nm": 55, "633 nm": 56, "650 nm": 55}, "permittivity_at_633_nm": {"ε1": 4.4, "ε2": 26}, "interband_ε2": {"0.5 eV": 34, "0.75 eV": 32, "1 eV": 28, "1.25 eV": 26, "1.5 eV": 28, "2 eV": 26, "3 eV": 14, "5 eV": 6.9}, "colour_CIELAB": {"L*": 79, "a*": 0, "b*": 1, "C*": 1}, "sunlight_absorbed_by_an_opaque_piece_percent": 45, "daylight_through_a_10_nm_film_percent": 19, "width_of_hyperbolic_range_eV": 0.0, "absorption_of_a_small_sphere_in_water_um2_per_um3": {"400 to 700 nm": 13, "700 to 1350 nm": 4.1}, "mean_interband_ε2_from_800_to_2500_nm": 29}, "structure": {"cell": {"a": 4.687, "b": 6.929, "c": 14.056}, "sites": [["Zr", "4g", 0, 0.2363, 0], ["Zr", "8l", 0, 0.2565, 0.3297], ["Zn", "2b", 0, 0.5, 0.5], ["Zn", "4i", 0, 0, 0.1691], ["Zn", "4j", 0.5, 0, 0.3373], ["In", "2c", 0.5, 0.5, 0]], "relaxed_in": "r²SCAN", "starting_structure": "a calculated one from the Alexandria database"}, "ground_state": {"method": "r²SCAN", "program": "dft", "energy_above_hull_meV_per_atom": 41, "magnetic_order": "none"}, "notes_on_the_results": {"notes": ["The free electrons' plasma energy is 2.50 eV (2.8 along a, 2.1 along b and 2.5 along c). The plasmon is given for light polarised along a, where the crystal conducts best. That polarisation's ε₁ first rises through zero at 0.49 eV, but with an ε₂ of 43 that is too damped to count as a plasmon. The lowest zero that is sharp, or has little loss, is the plasmon at 14.86 eV.", "Up to 8 eV, the mean ε₂ of the transitions between bands has a local peak of 11 at 7.4 eV. For light polarised along a, the ε₂ of the transitions between bands is already over 1 at 0.3 eV, the lowest energy that is looked at, so no onset is given. A clear window, in which it stays under 1 just above the plasmon, is looked for only where the plasmon lies under 5 eV.", "The absorption of a small sphere of it in water has no strong, clear peak between 0.5 and 5 eV, but rises to 72 μm² per μm³ by 5 eV. The sphere's plasmon needs ε₁ near −3.5 and a small ε₂.", "From 2.22 eV to 2.64 eV, ε₁ is negative for one polarisation and positive for another, and that is the widest of several such stretches. But to count as hyperbolic it has to be larger in size than ε₂ in both, and no such range is 0.05 eV wide. Within that stretch it comes nearest at 2.44 eV, where ε is −1.5 + 21i along a, 1.7 + 19i along b and −2.2 + 21i along c."]}, "run_times": {"this_property": ["r²SCAN single point with independent-particle optics (12 atoms, 243 k-points, 171 bands, k·p interpolation between the k-points): 2.4 min on 4 vCPUs (AMD EPYC)."]}}